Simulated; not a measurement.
{"material": "amorphous SiO₂/largely crystalline HfO₂ with an oxide layer of 50% Nb and 50% Tl", "family": "dipole layers between amorphous silica and largely crystalline hafnia", "design": {"dopant": "Nb", "codopant": "Tl", "share": 50}, "added_cations_1e14_per_cm2": {"Nb": 3.63, "Tl": 3.63}, "method": "Learned potentials made this structure. NEP89 quenched the two films, and PET-MAD relaxed them, and then, with every mass set to 25 u, melted the middle of the stack at 5000 K, held it at 3200 K for 4.5 ps, cooled it to 1400 K in 9 ps and then to 100 K, and relaxed it. r²SCAN at 500 eV (PAW, Γ point, dipole correction) then relaxed it for up to 12 steps, towards 0.12 eV/Å. Atoms tagged 0 stayed where the potentials put them, and those tagged 2 moved as one body. The undoped stacks' and crystalline oxides' values were calculated beforehand in the DFT code, with the same PAW files. A threshold shift is the vacuum step of a blank, which is the same stack with a layer of HfO₂, less this stack's.", "check_against_measurements": "This method missed its check: for six elements, differences between mean shifts were 0.32 V off, where 0.25 was allowed and predicting no change gives 0.44. That supports a large change's direction, and not its size. The other quantities are unchecked. No measured shift was compared for Nb. No measured shift was compared for Tl.", "limits": "There is no silicon channel, gate metal or fixed charge, and the layer was put at the interface by hand. The potentials have no explicit long-range electrostatics. PET-MAD's energies favour large dipoles more than r²SCAN's do, so it probably exaggerates differences between layers. The slab's free faces can set its gap. The melt's height is fixed by an assumed volume for each oxide, which the added thickness mostly repeats.", "note": "This is one small glass. Its step scatters from glass to glass by 0.6 to 1.2 V, depending on the layer, so only the mean of many is a prediction. A state's shares are as the DFT code divides it among the atoms, and another division would give other shares.", "zero_of_the_shifts": "The blank only adds HfO₂ to HfO₂, which should shift nothing, yet its vacuum step lies 0.26 ± 0.05 V from that of the stack with no layer, for an unknown cause. So the zero of these shifts is unsure by about that much, and those from the blank were mostly more negative than the measured ones.", "threshold_shift_of_all_cells_V": {"mean": -0.577, "standard_error": 0.077, "cells": 125, "mean_from_the_stack_with_no_layer": -0.313}, "r2SCAN": {"vacuum_step_hafnia_less_silica_eV": -0.438, "slab_gap_eV": 3.351, "highest_filled_state_shares": {"O": 0.69, "Si": 0.01, "Hf": 0.01, "Tl": 0.26, "Nb": 0.03}, "lowest_empty_state_shares": {"O": 0.29, "Si": 0.01, "Hf": 0.02, "Tl": 0.01, "Nb": 0.66}, "threshold_shift_V": -0.957, "largest_force_left_eV_per_angstrom": 0.062, "dopants": {"Nb": {"effective_coordination_number": 4.62, "oxygen_bond_angstrom": 1.92, "share_of_its_oxygens_on_Si": 0.28, "share_of_its_oxygens_on_Hf": 0.5}, "Tl": {"effective_coordination_number": 3.88, "oxygen_bond_angstrom": 2.681, "share_of_its_oxygens_on_Si": 0.33, "share_of_its_oxygens_on_Hf": 0.47}}, "Si_O_Si_bridges": 45, "oxygens_on_one_Si": 6, "O_O_bonds": 0}, "structure_from_the_learned_potentials": {"cell_angstrom": [10.5, 10.5, 29.0], "elements": "O O Si O Si O O O O O Si Si O O O O O O O Si O O Si O O O O O Si O O O O Si O Si O Si O O Si O O O Si O O O Si O Si Si Si Si Si O O O O O O O O O Si Si Si Si O Si O Si O O O Hf O O O O O O O Hf Hf O O O O O Hf Hf O O O O O O Hf Hf O O Hf O Hf O O Hf Hf O Hf Hf O O Hf O Hf O O Hf O O O O O O Hf O Hf O O Hf O O O Hf O Hf Hf O O Hf Hf O O Tl O Nb O O O Nb Tl Tl O O O O O Tl Nb O O Nb", "tags": "11101100100001111100010011001010101110101001101101000000001100000111111121221212111222211121221111211111122112211222122221212222112211121122211211111111111111111111", "positions_angstrom": [[2.016, 3.523, 11.75], [10.213, 4.674, 9.294], [2.442, 0.253, 9.205], [2.556, 7.418, 8.481], [2.624, 2.044, 11.655], [6.854, 1.866, 12.636], [2.048, 0.667, 7.654], [3.734, 3.728, 5.72], [1.402, 9.587, 9.625], [0.396, 8.59, 7.437], [4.088, 7.032, 8.131], [5.14, 9.681, 6.602], [4.251, 5.845, 7.043], [3.579, 2.978, 16.429], [4.372, 8.047, 11.444], [7.971, 4.131, 12.196], [0.146, 7.339, 9.616], [0.774, 5.714, 11.47], [7.866, 5.01, 7.332], [4.957, 4.532, 6.405], [5.914, 10.472, 7.803], [8.178, 0.023, 9.152], [1.022, 4.642, 8.294], [4.654, 8.32, 7.341], [6.247, 1.612, 10.116], [6.247, 8.909, 9.898], [7.579, 8.41, 7.632], [7.849, 2.363, 8.071], [8.322, 2.532, 12.245], [9.134, 9.117, 5.56], [9.906, 9.829, 13.366], [1.551, 3.405, 7.382], [7.093, 4.316, 9.703], [1.189, 8.236, 8.785], [5.295, 10.381, 11.873], [10.16, 5.982, 10.301], [6.154, 5.955, 11.594], [7.139, 3.821, 8.151], [3.505, 5.635, 11.549], [9.204, 5.132, 5.188], [2.149, 4.941, 11.036], [6.347, 9.361, 5.526], [3.873, 10.435, 5.929], [2.216, 4.888, 9.394], [4.739, 6.524, 11.033], [7.524, 7.031, 5.445], [1.55, 10.08, 15.023], [2.316, 1.554, 10.132], [2.306, 0.413, 6.07], [3.88, 10.06, 9.615], [7.704, 5.474, 5.783], [7.001, 9.549, 8.627], [0.225, 5.644, 5.576], [2.143, 3.384, 5.841], [7.676, 8.526, 6.007], [5.615, 3.677, 7.622], [6.231, 4.824, 5.376], [2.024, 1.841, 5.337], [4.878, 6.514, 9.421], [8.726, 2.069, 10.721], [0.423, 7.21, 5.12], [0.58, 5.734, 7.17], [1.295, 9.807, 5.405], [1.266, 4.502, 5.012], [0.193, 8.676, 5.845], [3.938, 6.486, 15.375], [7.444, 5.136, 11.041], [7.782, 1.547, 9.51], [8.657, 6.192, 10.828], [5.654, 1.438, 11.629], [1.84, 1.14, 12.724], [4.904, 9.37, 10.682], [9.239, 6.945, 22.154], [9.12, 8.082, 18.279], [7.49, 9.698, 23.927], [5.742, 8.409, 23.548], [2.7, 5.486, 14.861], [2.244, 4.425, 21.964], [4.112, 8.32, 20.18], [3.994, 2.015, 23.986], [9.175, 0.355, 18.418], [3.867, 0.341, 20.002], [5.852, 8.048, 18.244], [9.246, 3.166, 23.552], [0.491, 0.581, 22.453], [5.748, 4.417, 21.967], [0.495, 2.015, 23.981], [3.471, 8.048, 15.529], [2.494, 7.869, 18.361], [5.947, 5.538, 18.48], [9.24, 8.41, 23.546], [7.55, 6.847, 18.796], [3.987, 9.699, 23.922], [7.491, 7.258, 23.974], [3.976, 3.048, 19.921], [3.676, 10.473, 16.948], [3.922, 5.542, 20.236], [7.459, 0.338, 20.319], [7.491, 5.826, 22.447], [9.214, 9.428, 19.853], [7.583, 3.068, 19.921], [1.485, 10.244, 18.117], [5.775, 9.496, 19.827], [0.509, 0.289, 20.366], [2.285, 9.335, 19.856], [3.989, 7.26, 23.973], [3.991, 4.455, 23.919], [2.16, 4.03, 19.876], [0.415, 1.444, 18.715], [0.487, 9.701, 23.918], [3.99, 5.828, 22.447], [7.481, 1.589, 18.496], [7.622, 5.577, 20.373], [7.496, 2.013, 23.988], [3.992, 0.581, 22.46], [0.493, 4.456, 23.915], [4.248, 6.825, 18.713], [5.745, 9.668, 21.969], [2.242, 6.948, 22.15], [5.746, 3.164, 23.554], [2.244, 1.696, 22.165], [9.226, 5.616, 18.301], [5.741, 6.942, 22.157], [3.898, 5.88, 16.907], [2.239, 9.671, 21.964], [9.244, 4.42, 21.964], [2.244, 3.167, 23.55], [5.745, 1.692, 22.172], [4.074, 1.613, 18.254], [0.488, 8.267, 19.97], [9.242, 1.696, 22.168], [7.493, 0.578, 22.461], [0.503, 5.559, 20.286], [7.473, 8.299, 20.201], [5.914, 0.294, 18.265], [2.24, 8.412, 23.543], [5.314, 6.274, 14.633], [5.753, 4.079, 19.82], [0.491, 5.83, 22.442], [7.496, 4.454, 23.922], [9.236, 9.671, 21.967], [9.316, 4.266, 19.832], [0.401, 6.944, 18.414], [0.492, 7.26, 23.969], [9.482, 2.167, 13.276], [0.518, 7.297, 14.075], [0.665, 3.859, 15.989], [2.372, 4.355, 16.442], [5.743, 2.776, 18.198], [9.461, 2.926, 18.072], [0.413, 2.964, 20.156], [9.248, 2.96, 16.083], [5.82, 3.475, 15.084], [5.788, 9.674, 15.897], [1.802, 5.152, 18.167], [0.8, 7.809, 16.58], [4.25, 2.212, 11.87], [7.711, 1.917, 16.456], [10.292, 1.381, 15.633], [7.592, 6.623, 14.378], [2.205, 9.228, 16.499], [8.418, 4.314, 15.245], [2.126, 2.455, 18.364], [0.305, 0.714, 13.893]]}, "structure_after_r2SCAN": {"cell_angstrom": [10.5, 10.5, 29.0], "elements": "O O Si O Si O O O O O Si Si O O O O O O O Si O O Si O O O O O Si O O O O Si O Si O Si O O Si O O O Si O O O Si O Si Si Si Si Si O O O O O O O O O Si Si Si Si O Si O Si O O O Hf O O O O O O O Hf Hf O O O O O Hf Hf O O O O O O Hf Hf O O Hf O Hf O O Hf Hf O Hf Hf O O Hf O Hf O O Hf O O O O O O Hf O Hf O O Hf O O O Hf O Hf Hf O O Hf Hf O O Tl O Nb O O O Nb Tl Tl O O O O O Tl Nb O O Nb", "tags": "11101100100001111100010011001010101110101001101101000000001100000111111121221212111222211121221111211111122112211222122221212222112211121122211211111111111111111111", "positions_angstrom": [[2.034, 3.537, 11.746], [10.206, 4.669, 9.281], [2.444, 0.258, 9.21], [2.556, 7.418, 8.481], [2.65, 2.063, 11.641], [6.886, 1.884, 12.61], [2.048, 0.667, 7.654], [3.734, 3.728, 5.72], [1.407, 9.588, 9.624], [0.396, 8.59, 7.437], [4.088, 7.032, 8.131], [5.14, 9.681, 6.602], [4.251, 5.845, 7.043], [3.631, 3.122, 16.409], [4.377, 8.066, 11.449], [7.98, 4.154, 12.162], [0.15, 7.331, 9.605], [0.748, 5.708, 11.462], [7.866, 5.01, 7.332], [4.957, 4.532, 6.405], [5.914, 10.472, 7.803], [8.188, 0.018, 9.137], [1.022, 4.642, 8.294], [4.654, 8.32, 7.341], [6.264, 1.601, 10.1], [6.248, 8.917, 9.898], [7.579, 8.41, 7.632], [7.849, 2.363, 8.071], [8.344, 2.563, 12.211], [9.134, 9.117, 5.56], [9.913, 9.916, 13.332], [1.551, 3.405, 7.382], [7.076, 4.329, 9.692], [1.189, 8.236, 8.785], [5.306, 10.401, 11.869], [10.147, 5.98, 10.286], [6.141, 5.959, 11.587], [7.139, 3.821, 8.151], [3.479, 5.674, 11.544], [9.204, 5.132, 5.188], [2.135, 4.956, 11.04], [6.347, 9.361, 5.526], [3.873, 10.435, 5.929], [2.208, 4.894, 9.395], [4.73, 6.542, 11.04], [7.524, 7.031, 5.445], [1.532, 10.169, 15.025], [2.325, 1.568, 10.12], [2.306, 0.413, 6.07], [3.883, 10.065, 9.614], [7.704, 5.474, 5.783], [7.001, 9.549, 8.627], [0.225, 5.644, 5.576], [2.143, 3.384, 5.841], [7.676, 8.526, 6.007], [5.615, 3.677, 7.622], [6.231, 4.824, 5.376], [2.024, 1.841, 5.337], [4.873, 6.528, 9.425], [8.744, 2.089, 10.689], [0.423, 7.21, 5.12], [0.58, 5.734, 7.17], [1.295, 9.807, 5.405], [1.266, 4.502, 5.012], [0.193, 8.676, 5.845], [3.974, 6.631, 15.338], [7.433, 5.156, 11.022], [7.798, 1.542, 9.501], [8.639, 6.213, 10.783], [5.676, 1.455, 11.617], [1.887, 1.156, 12.714], [4.91, 9.387, 10.686], [9.278, 7.112, 22.119], [9.166, 8.256, 18.263], [7.528, 9.865, 23.892], [5.781, 8.576, 23.512], [2.738, 5.626, 14.829], [2.283, 4.592, 21.929], [4.15, 8.474, 20.15], [4.032, 2.182, 23.951], [9.206, 0.535, 18.4], [3.901, 0.5, 19.971], [5.885, 8.223, 18.212], [9.284, 3.334, 23.517], [0.53, 0.748, 22.418], [5.786, 4.584, 21.932], [0.534, 2.182, 23.946], [3.503, 8.191, 15.501], [2.536, 8.04, 18.328], [5.988, 5.714, 18.459], [9.279, 8.577, 23.511], [7.588, 7.026, 18.778], [4.026, 9.866, 23.887], [7.53, 7.425, 23.939], [4.028, 3.203, 19.896], [3.696, 10.602, 16.939], [3.957, 5.699, 20.195], [7.487, 0.509, 20.279], [7.53, 5.993, 22.412], [9.256, 9.599, 19.823], [7.628, 3.24, 19.878], [1.477, 10.384, 18.074], [5.805, 9.665, 19.795], [0.555, 0.457, 20.329], [2.321, 9.503, 19.832], [4.027, 7.427, 23.938], [4.03, 4.622, 23.884], [2.202, 4.179, 19.851], [0.45, 1.613, 18.681], [0.526, 9.868, 23.883], [4.028, 5.996, 22.412], [7.513, 1.759, 18.464], [7.661, 5.746, 20.338], [7.534, 2.18, 23.953], [4.031, 0.748, 22.424], [0.532, 4.623, 23.88], [4.288, 6.99, 18.682], [5.784, 9.835, 21.934], [2.281, 7.115, 22.114], [5.784, 3.331, 23.519], [2.283, 1.863, 22.13], [9.262, 5.784, 18.271], [5.78, 7.109, 22.122], [3.954, 6.031, 16.869], [2.278, 9.838, 21.929], [9.282, 4.588, 21.929], [2.283, 3.334, 23.515], [5.783, 1.859, 22.137], [4.12, 1.787, 18.221], [0.532, 8.431, 19.946], [9.281, 1.863, 22.133], [7.532, 0.746, 22.426], [0.55, 5.723, 20.241], [7.507, 8.472, 20.173], [5.944, 0.468, 18.228], [2.279, 8.579, 23.508], [5.341, 6.43, 14.573], [5.796, 4.25, 19.791], [0.529, 5.998, 22.407], [7.535, 4.621, 23.887], [9.274, 9.838, 21.932], [9.355, 4.428, 19.798], [0.434, 7.101, 18.404], [0.531, 7.427, 23.934], [9.528, 2.233, 13.214], [0.584, 7.499, 14.029], [0.732, 3.951, 15.96], [2.417, 4.5, 16.41], [5.782, 2.958, 18.163], [9.52, 3.103, 18.03], [0.446, 3.128, 20.129], [9.301, 3.107, 16.044], [5.878, 3.629, 15.083], [5.834, 9.793, 15.895], [1.86, 5.295, 18.129], [0.835, 7.915, 16.556], [4.276, 2.238, 11.83], [7.74, 2.099, 16.424], [10.3, 1.506, 15.59], [7.636, 6.742, 14.334], [2.24, 9.352, 16.506], [8.497, 4.457, 15.178], [2.175, 2.6, 18.358], [0.324, 0.788, 13.874]]}, "run_times": ["melt and quench of 2 cells with the learned potential PET-MAD, 64 runs (164 atoms): 2,164 to 11,485 s each on 4 vCPUs (AMD EPYC, Intel Xeon).", "r²SCAN relaxation, 126 runs (164 atoms): 118 to 1,470 s each on 16 vCPUs (AMD EPYC, Intel Xeon).", "HSE06 single point, 4 runs (164 atoms): 446 to 1,003 s each on 16 vCPUs (AMD EPYC, Intel Xeon)."]}